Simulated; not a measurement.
{"formula": "PtSnSe", "space_group": "Pca2_1", "property": "spontaneous polarisation and its reversal", "method": {"name": "r²SCAN, with a search for a non-polar structure from which the Berry phase could be followed, at 0 K", "program": "The DFT code, with our own scripts for that search", "known_error": "The error of these figures isn't known, since our tests against measurement counted no such run."}, "notes": ["Of six far references that were found, DFT was given only the two that a learned potential, PET-OMat, chose after relaxing each itself. No value here is the potential's.", "References were sought only in the crystal's primitive cell. An antipolar order that needs a larger cell wasn't tried, and could lie far lower, even below the crystal.", "The search can miss a real ferroelectric, as in our tests it did NaNO₂, which reverses by turning its groups.", "The values leave out spin–orbit coupling."], "caution": "Some of these results are doubtful; see the notes after them.", "structure": {"cell": {"a": 6.319, "b": 6.335, "c": 6.297}, "sites": [["Pt", "4a", 0.0009, 0.2457, 0], ["Sn", "4a", 0.1207, 0.6276, 0.1201], ["Se", "4a", 0.1223, 0.1286, 0.3783]], "relaxed_in": "r²SCAN", "starting_structure": "a calculated one from the Materials Cloud three-dimensional crystals database, as copied in the data set Massive Atomic Diversity"}, "values": {"spontaneous_polarisation_μC_per_cm2": null, "switching_barrier_upper_bound_meV_per_atom": null, "polar_well_depth_upper_bound_meV_per_atom": null, "ideal_switching_field_upper_bound_MV_per_cm": null}, "ground_state": {"method": "r²SCAN", "program": "dft", "energy_above_hull_meV_per_atom": 0, "magnetic_order": "none"}, "notes_on_the_results": {"notes": ["This run failed a check, so its figures are only in these notes, as calculated, and aren't given as values. The non-polar structure that was found is so distant that, without a firm path to it, it says little of the polar well.", "No polarisation or barrier is given. The reference is a non-polar structure halfway to the reversed crystal, but it has no gap, or one under 0.15 eV, in r²SCAN (whose gaps are usually too narrow). Each atom is taken straight to a nearby place of its kind in the reversed copy, so routes on which a group turns far, and most on which layers slide, aren't tried.", "Relaxed with its symmetry held, the reference has space group Pbcm, and came out 317 meV per atom above the crystal.", "With its own axes and origin, it has a = 6.639 Å, b = 6.888 Å and c = 5.632 Å, with Pt at 4d (0.2404, 0.0945, 0.25), Sn at 4d (0.1257, 0.4532, 0.25) and Se at 4d (0.3952, 0.7493, 0.25).", "Another reference, in space group Pbcm, lies 419 meV per atom above the crystal. It gives no polarisation, since it has no gap, or one under 0.15 eV, in r²SCAN (whose gaps are usually too narrow).", "The reference lies so high that it says little of how firmly the crystal is polar, and no depth is given for the polar well.", "The search found only far references, which take a large shear, or a shift of over 1.2 Å for some atom or 0.56 Å as a root mean square. A real crystal may well not switch by so long a route.", "The remaining notes are on the crystal's structure and ground state.", "In r²SCAN, a gap as narrow as this crystal's is often half the real one, or less."]}, "run_times": {"this_property": ["The learned potential PET-OMat, screening of polarisation-switching paths (12 atoms, 6 paths): 28 s on 4 vCPUs (AMD EPYC).", "r²SCAN relaxation, 5 runs (12 atoms): from 21 s (150 k-points, 8 steps) to 41 s (96 k-points, 17 steps) on 16 vCPUs (AMD EPYC), summing to 2.4 min.", "r²SCAN single point, 2 runs (12 atoms): 12 s (350 k-points) and 12 s (360 k-points) on 16 vCPUs (AMD EPYC).", "Together these used 46 vCPU-minutes."]}}